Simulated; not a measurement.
{"formula": "NaBaP3O6N3H3", "space_group": "C2/m", "property": "Bader charges", "method": {"name": "r²SCAN, with Bader's analysis of the density", "program": "our DFT code", "known_error": "In our tests on over 100 crystals, our DFT code's and VASP's mean charges of an element differed by 0.01 e in the median, and by about 0.3 e at most, in perchlorates, where our DFT code's match a calculation with all the electrons."}, "notes": ["A Bader charge is not an oxidation state: in a salt it's usually smaller, and in an alloy it also counts how the atoms share the space.", "Our own script averages the atoms' charges, and gives any maximum of the density on a bond between two like atoms of a non-metal or metalloid to those atoms.", "The remaining notes are on the crystal's structure and ground state.", "The gap in r²SCAN is typically 20 to 30% too narrow, by our tests."], "values": {"mean_charges_e": {"Na": 0.9, "Ba": 1.71, "P": 3.76, "O": -1.57, "N": -1.96, "H": 0.47}, "mean_basin_volumes_Å3": {"Na": 8.9, "Ba": 24.2, "P": 3.1, "O": 17.4, "N": 15.0, "H": 2.7}}, "structure": {"cell": {"a": 10.831, "b": 10.33, "c": 7.923, "beta": 115.48}, "sites": [["Na", "4g", 0, 0.1787, 0], ["Ba", "4i", 0.4311, 0, 0.1933], ["P", "4i", 0.1994, 0, 0.4152], ["P", "8j", 0.2061, 0.1427, 0.7409], ["O", "4i", 0.1084, 0, 0.208], ["O", "4i", 0.3512, 0, 0.4741], ["O", "8j", 0.1176, 0.2436, 0.7701], ["O", "8j", 0.1403, 0.3492, 0.1584], ["N", "4i", 0.166, 0, 0.8108], ["N", "8j", 0.1595, 0.1284, 0.5111], ["H", "4i", 0.0669, 0, 0.7951], ["H", "8j", 0.0787, 0.1831, 0.4251]], "relaxed_in": "r²SCAN", "starting_structure": "a measured one from the Crystallography Open Database"}, "ground_state": {"method": "r²SCAN", "program": "our DFT code", "energy_above_hull_meV_per_atom": 0, "magnetic_order": "none"}, "run_times": {"this_property": ["Our DFT code, r²SCAN single point with Bader charges (34 atoms, 100 k-points): 29 s on 16 vCPUs (AMD EPYC)."]}}